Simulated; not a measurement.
{"formula": "La2Ga3Si", "space_group": "Pmm2", "property": "Bader charges", "method": {"name": "r²SCAN, with Bader's analysis of the density", "program": "our DFT code", "known_error": "In our tests on over 100 crystals, our DFT code's and VASP's mean charges of an element differed by 0.01 e in the median, and by about 0.3 e at most, in perchlorates, where our DFT code's match a calculation with all the electrons."}, "notes": ["Sites are numbered by element in the order of the structure's list, and are given only where an element's atoms differ by 0.05 e or more.", "A Bader charge is not an oxidation state: in a salt it's usually smaller, and in an alloy it also counts how the atoms share the space.", "Our own script averages the atoms' charges, and gives any maximum of the density on a bond between two like atoms of a non-metal or metalloid to those atoms.", "Electrons between the atoms, as in an electride, count as an atom's unless the density has a maximum there."], "values": {"mean_charges_e": {"La": 1.42, "Ga": -0.64, "Si": -0.93}, "charges_of_unlike_sites_e": {"Ga1": -0.6, "Ga2": -0.68, "Ga3": -0.63}, "mean_basin_volumes_Å3": {"La": 23.9, "Ga": 22.3, "Si": 24.2}}, "structure": {"cell": {"a": 4.227, "b": 4.492, "c": 7.317}, "sites": [["La", "1a", 0, 0, 0], ["La", "1c", 0.5, 0, 0.4914], ["Ga", "1b", 0, 0.5, 0.3296], ["Ga", "1b", 0, 0.5, 0.6649], ["Ga", "1d", 0.5, 0.5, 0.8295], ["Si", "1d", 0.5, 0.5, 0.1606]], "relaxed_in": "r²SCAN", "starting_structure": "a calculated one from the Alexandria database"}, "ground_state": {"method": "r²SCAN", "program": "our DFT code", "energy_above_hull_meV_per_atom": 0, "magnetic_order": "none"}, "run_times": {"this_property": ["Our DFT code, r²SCAN single point with Bader charges (6 atoms, 630 k-points): 33 s on 4 vCPUs (AMD EPYC)."]}}